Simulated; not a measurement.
{"formula": "LaYRu", "space_group": "I4mm", "property": "orbital make-up of the electronic states", "method": {"name": "r²SCAN+rVV10, with Löwdin's projections of the states", "program": "our DFT code", "known_error": "In our tests on 61 crystals, our DFT code and VASP agreed within 0.05 eV on a centre and 1 point on a share nine times in ten, but another choice of orbitals often changes a share by 10 to 60% of itself, and typically moves a centre by 0.1 eV, or by 0.3 for an early metal's d and 0.7 for a metal's p."}, "notes": ["Our DFT code projects the states on free atoms' orbitals, made orthogonal by Löwdin's method, and our own script averages over energy, so counts and shares are approximate.", "A shell's centre is the mean energy of the middle 80% of its filled states, over all its element's atoms, and its marks are the means around their 10% and 90% points. Its count includes its share of the bonds, so a formally empty shell has one too.", "Energies are from the Fermi level, and states are counted down to −12 eV, or −17 for La 5d and Y 4d. A shell may have gaps between its marks, so its centre is a mean and needn't be a level. Weight in a distant band can pull a mark far out, and the centre too.", "Densities of states are of both spins, and are converged to about 5%, except beside narrow peaks and in dips. Those at the Fermi level are averaged over about 0.1 eV, so beside a steep edge they take in its tail.", "The rest of the states lies in shells that aren't named, such as most elements' outer s, or in no orbital, as between the atoms. Most metals' empty p shells aren't projected on, so their neighbours' counts and shares take in part of that weight.", "The d shells of La and Y are wide enough to take in part of the neighbours' states, so their weight in the filled states and at the Fermi level can be too high.", "The f shell of La is empty in the free atom, so its count is mixed in from other states, and its weight in the filled states and at the Fermi level depends much on the projection."], "structure": {"cell": {"a": 3.439, "c": 13.642}, "sites": [["La", "2a", 0, 0, 0], ["Y", "2a", 0, 0, 0.2479], ["Ru", "2a", 0, 0, 0.63]], "relaxed_in": "r²SCAN+rVV10", "starting_structure": "a calculated one from the Alexandria database"}, "values": {"filled_shells": {"La 5d": {"electrons_per_atom": 2.3, "centre_eV": -1.78, "lower_mark_eV": -3.2, "upper_mark_eV": -0.4}, "La 4f": {"electrons_per_atom": 0.2, "centre_eV": -1.51, "lower_mark_eV": -2.9, "upper_mark_eV": -0.3}, "Y 4d": {"electrons_per_atom": 1.9, "centre_eV": -1.78, "lower_mark_eV": -3.1, "upper_mark_eV": -0.4}, "Ru 4d": {"electrons_per_atom": 7.4, "centre_eV": -2.02, "lower_mark_eV": -3.0, "upper_mark_eV": -1.1}}, "states_at_the_fermi_level_per_eV_per_atom": 0.47, "mean_states_per_eV_per_atom_in_ranges_from_the_fermi_level": {"−1.5 to 0 eV": 0.84, "−0.3 to 0 eV": 0.58, "0 to 0.3 eV": 0.34, "0 to 1.5 eV": 1.09}, "shares_at_the_fermi_level_percent": {"La 5d": 35, "Y 4d": 23, "Ru 4d": 22, "La 4f": 4, "the rest": 17}, "states_at_the_fermi_level_per_eV_per_atom_of_its_element": {"La 5d": 0.49, "La 4f": 0.054, "Y 4d": 0.32, "Ru 4d": 0.3}}, "ground_state": {"method": "r²SCAN+rVV10", "program": "our DFT code", "energy_above_hull_meV_per_atom": 79, "magnetic_order": "none"}, "notes_on_the_results": {"notes": ["Within 1.5 eV of the Fermi level the density of states, per eV and atom and averaged over about 0.1 eV, is highest (1.48) at +0.55 eV. Within 1.5 eV of the Fermi level it is lowest (0.30) at +0.15 eV."]}, "run_times": {"this_property": ["Our DFT code, r²SCAN+rVV10 single point with density of states (3 atoms, 11×11×11 k-mesh, 20×20×20 k-mesh for the density of states): 28 s on 16 vCPUs (Intel Xeon)."]}}